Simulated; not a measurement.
{"formula": "Y3In5", "space_group": "Cmmm", "property": "Bader charges", "method": {"name": "r²SCAN, with Bader's analysis of the density", "program": "our DFT code", "known_error": "In our tests on over 100 crystals, our DFT code's and VASP's mean charges of an element differed by 0.01 e in the median, and by about 0.3 e at most, in perchlorates, where our DFT code's match a calculation with all the electrons."}, "notes": ["Sites are numbered by element in the order of the structure's list, and are given only where an element's atoms differ by 0.05 e or more.", "A Bader charge is not an oxidation state: in a salt it's usually smaller, and in an alloy it also counts how the atoms share the space.", "Our own script averages the atoms' charges, and gives any maximum of the density on a bond between two like atoms of a non-metal or metalloid to those atoms.", "Electrons between the atoms, as in an electride, count as an atom's unless the density has a maximum there."], "caution": "The crystal's structure or ground state is in some doubt; see the notes after the results.", "structure": {"cell": {"a": 9.139, "b": 9.472, "c": 4.737}, "sites": [["Y", "2a", 0, 0, 0], ["Y", "4j", 0, 0.274, 0.5], ["In", "2b", 0.5, 0, 0], ["In", "4e", 0.25, 0.25, 0], ["In", "4h", 0.2341, 0, 0.5]], "relaxed_in": "r²SCAN", "starting_structure": "a calculated one from the Alexandria database"}, "values": {"mean_charges_e": {"Y": 1.41, "In": -0.85}, "charges_of_unlike_sites_e": {"In1": -0.54, "In2": -0.93, "In3": -0.92}, "mean_basin_volumes_Å3": {"Y": 18.1, "In": 30.2}}, "ground_state": {"method": "r²SCAN", "program": "our DFT code", "energy_above_hull_meV_per_atom": 64, "magnetic_order": "none"}, "notes_on_the_results": {"notes": ["The remaining notes are on the crystal's structure and ground state.", "The crystal lies 64 meV per atom above another structure of this formula, one from the Materials Project in space group Pnma."]}, "run_times": {"this_property": ["Our DFT code, r²SCAN single point with Bader charges (8 atoms, 448 k-points): 25 s on 4 vCPUs (Intel Xeon)."]}}